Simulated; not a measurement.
{"step": "HfH(cyclo[CCHCHCHCH])CpCl* → HfH(cyclo[CCHCHCHCH])Cl* + (Cp)*", "abbreviations": {"Cp": "cyclopentadienyl, C5H5"}, "face": "HfN(100)", "about": "Part of a network of reactions for the thermal atomic layer deposition of HfN on itself. The slab was cut from the crystal at rev-vdW-DF2's lattice (a = 4.529 Å), and is 6.9 Å thick, with its lowest 50% of atoms held and Hf and N outermost. In rev-vdW-DF2 it had the lowest surface energy of 6 endings with the film's own formula, of 6 low-index faces that aren't polar, each in its smallest cell. In rev-vdW-DF2's tests of this slab with Cl, CO and an adatom, a finer k-mesh than the energies' moved an energy of adsorption by up to 0.02 eV (1.1%), a wider cell (where the site was the same) by 0.01 eV (0.6%), and more held layers by 0.07 eV (3.0%), where the percentages are of those energies' mean size. Its low work function can bring the program's warning of density in the vacuum, but 7.5 Å more vacuum moved the energies of NH₃, NH₂ and Br by at most 0.001 eV (0.1% of their binding). Vibrations are taken on a rigid slab, so by the reduced mass the stretch of a bond to one of its N, other than H's, can be a quarter or more too low.", "method": "Plane-wave PAW DFT in our DFT code. rev-vdW-DF2 made the structures and vibrations, from starts that learned potentials proposed, and r²SCAN+rVV10, optB88-vdW and RPBE are single points on those structures. optB88-vdW is close kin to rev-vdW-DF2, so their agreement shows little, and RPBE has no dispersion, so it binds large fragments too weakly. A star marks what is adsorbed. Each fragment is alone in its cell on a clean face, where a film that grows is crowded and rough. Energies are electronic, with no zero-point energy unless they say so. The slab is Hf60N60, with its lowest 60 atoms held, in a cell of 1.54 nm² by 27.5 Å, with a dipole correction. Its k-mesh is 2×2 shifted for structures and 3×3 shifted for energies, which are extrapolated from a Gaussian smearing of 0.2 eV. Each energy had a search for lower electronic states. rev-vdW-DF2's also tested for a magnet, and the other methods have spin only where it found one. Wavenumbers are with the slab held still, so by the reduced mass the stretch of a bond to one of its atoms is too low, by up to about half where that atom is much the lighter. Reactants and products are each at their lowest found, and apart, from runs that aren't among those timed here. Atoms count as bonded within 1.22 times the sum of their covalent radii plus 0.1 Å, and hollows of different stacking aren't told apart.", "search": "The learned potential PET-MAD began 32 scans, and refined the lowest, which it also tried at 24 other places. Another learned potential climbed from 32 copies of the lowest tops. A second search began from a low pose of HfH(cyclo[CCHCHCHCH])CpCl* that DFT had relaxed. DFT tried 4 of the lowest paths, and a lower one may exist. Moves between sites and conformers are taken to be faster than the step. One calculator jumped between all these structures, which is the likely cause of any warning on its trajectory's energy.", "known_errors": ["Against 15 barriers of small molecules on Ru, Rh, Ir and NiAl, derived from measurements (three are those of functionals that match molecular beams, one of them RPBE), the mean absolute error was 0.41 eV (46% of the mean size) in rev-vdW-DF2, 0.50 (55%) in r²SCAN+rVV10, 0.35 (39%) in optB88-vdW and 0.16 (18%) in RPBE. On average rev-vdW-DF2 put the 7 from the gas 0.56 eV (77%) too low, the 5 splittings on the surface 0.29 eV (31%) too low and the 3 recombinations 0.28 eV (22%) too high. In rev-vdW-DF2, 29 differences between them of over 0.2 eV (0.87 on average) were 58% off, and 86% had the right sign. So rev-vdW-DF2 missed our pass mark (0.2 eV and 25%, with differences under 50% off and 85% right in sign). RPBE met it. Trends between faces are barely tested. No measured case had a halogen, a precursor or a large ligand, or was on Mo or a silicide.", "In all 26 whole reactions that were checked against tabulated enthalpies (of metal halides, carbonyls and RuO₄), all four methods put the way from the gaseous precursor to the film too far uphill, by a mean 1.6 to 1.9 eV a molecule (47% to 57% of the mean size). Their spread doesn't show this error, and how it's shared among the steps is unknown.", "A random 162 steps were searched again on PET-MAD alone, about three times as hard and from another seed. In rev-vdW-DF2 its top was over 0.1 eV lower (about 14% of a typical barrier) in 24, and that much higher in 11. Only 10 of the lower ones were converged saddles that lead to the products, and those were at most 0.5 eV lower.", "As a test of the program alone, VASP made r²SCAN+rVV10 single points on the same structures for 1099 steps of smaller fragments without spin. Its barriers differed from our DFT code's by a mean 0.004 eV (0.6% of their mean size), and by at most 0.03."], "outcome": "The top is a saddle that was converged on DFT's forces, with a negative curvature along its mode. DFT relaxations from its two sides gave the structures before and after it. Those could stop at 0.05 eV/Å, so either may be a shelf and no true minimum. The saddle's mode hardly changes the reacting Hf–C distance, so it's mainly another motion, such as a turn, a slide or an approach to the slab.", "top_above_the_reactants_eV": {"rev-vdW-DF2": 0.84, "r²SCAN+rVV10": 0.88, "optB88-vdW": 0.83, "RPBE": 0.77, "range": "0.11 eV, 13% of their mean size (0.05 eV without RPBE)"}, "reaction_energy_eV": {"rev-vdW-DF2": -0.05, "r²SCAN+rVV10": -0.1, "optB88-vdW": -0.06, "RPBE": -0.16, "range": "0.11 eV, of values near zero (0.05 eV without RPBE)", "signs": "agree"}, "rates": {"about": "By transition-state theory, at kT/h over the highest in free energy of the top and the two sides, with no tunnelling, diffusion or count of equivalent paths. Where two fragments meet, a constant is per site, and is to be multiplied by both coverages. The adsorbate's atoms vibrate harmonically on a rigid slab, with imaginary modes and those under 50 cm⁻¹ raised to that, which understates the entropy of what is loosely bound.", "°C": [200, 300, 400], "forward": {"rev-vdW-DF2_zero_point_change_to_the_top_eV": 0.0, "rev-vdW-DF2_prefactor_over_the_top_at_300_°C_per_s": "2.4e+12", "log10_rate_constant_per_s": {"rev-vdW-DF2": [3.5, 5.0, 6.1], "r²SCAN+rVV10": [3.0, 4.6, 5.8], "optB88-vdW": [3.5, 5.1, 6.2], "RPBE": [4.2, 5.6, 6.6], "range": [1.2, 1.0, 0.8], "range_without_RPBE": [0.5, 0.5, 0.4]}}, "backward": {"rev-vdW-DF2_zero_point_change_to_the_top_eV": 0.02, "rev-vdW-DF2_prefactor_over_the_top_at_300_°C_per_s": "6.8e+11", "log10_rate_constant_per_s": {"rev-vdW-DF2": [2.1, 3.8, 5.0], "r²SCAN+rVV10": [1.1, 3.0, 4.3], "optB88-vdW": [2.2, 3.8, 5.0], "RPBE": [1.6, 3.4, 4.7], "range": [1.1, 0.8, 0.7], "range_without_RPBE": [1.1, 0.8, 0.7]}}}, "in_rev-vdW-DF2": {"apart": {"HfH(cyclo[CCHCHCHCH])CpCl*": "Hf to 4 Hf and 1 N; C to 1 Hf; Cl to 1 Hf; H to 1 Hf", "HfH(cyclo[CCHCHCHCH])Cl*": "Hf to 4 Hf and 1 N; C to 1 Hf; Cl to 1 Hf; H to 1 Hf", "(Cp)*": "C to 1 Hf (×2)"}, "along_the_path": {"before": {"eV_against_the_top_on_the_structures_mesh": -0.36, "parting_Hf1–C6_Å": 2.41, "bonded": "Hf to 4 Hf and 1 N; C to 1 Hf (×2); Cl to 1 Hf; H to 1 Hf"}, "top": {"eV_against_the_top_on_the_structures_mesh": 0.0, "parting_Hf1–C6_Å": 2.75, "bonded": "Hf to 4 Hf and 1 N; C to 1 Hf (×2); H to 1 Hf"}, "after": {"eV_against_the_top_on_the_structures_mesh": -0.21, "parting_Hf1–C6_Å": 3.2, "bonded": "Hf to 4 Hf and 1 N; C to 1 Hf (×3); Cl to 1 Hf; H to 1 Hf"}}, "at_the_top": {"bonds_to_the_slab_Å": {"Hf1–N(s)": [2.19], "Hf1–Hf(s)": [3.11, 3.2, 3.3, 3.43], "C10–Hf(s)": [2.55], "C12–Hf(s)": [2.28], "H22–Hf(s)": [1.98]}, "own_bonds_Å": {"C2–C4": 1.4, "Hf1–C6": 2.75, "C4–C6": 1.43, "C6–C8": 1.42, "C2–C10": 1.45, "C8–C10": 1.42, "Hf1–C12": 2.32, "Hf1–C13": 2.38, "C12–C13": 1.45, "Hf1–C15": 2.55, "C13–C15": 1.42, "Hf1–C17": 2.58, "C15–C17": 1.42, "Hf1–C19": 2.44, "C12–C19": 1.44, "C17–C19": 1.42, "Hf1–Cl21": 2.5, "Hf1–H22": 1.9}, "bader_charge_e": -1.2, "bader_charges_e": {"Hf1": 1.86, "C2": -0.14, "C4": -0.05, "C6": -0.18, "C8": -0.09, "C10": -0.24, "C12": -0.57, "C13": -0.21, "C15": -0.14, "C17": -0.16, "C19": -0.16, "Cl21": -0.73}, "work_function_eV": {"clean": 2.87, "with_it": 3.26}, "d_band_centre_of_the_bonded_atoms_when_clean_eV": 1.44, "largest_move_of_a_slab_atom_Å": 0.19, "wavenumbers_cm-1": "38i 55 62 82 88 102 118 125 140 143 154 187 192 225 239 264 316 391 593 597 600 650 659 697 734 753 784 795 807 813 835 839 841 852 878 879 972 973 1010 1015 1021 1042 1043 1105 1106 1145 1209 1216 1264 1323 1336 1340 1380 1397 1403 1425 1554 2935 3030 3079 3084 3101 3114 3122 3125 3131", "structure_Å": "Hf1 0.00 0.00 2.25; C2 -1.03 4.56 2.65; H3 -0.72 5.61 2.59; C4 -0.25 3.50 3.11; H5 0.81 3.55 3.36; C6 -1.08 2.34 3.21; H7 -0.86 1.49 3.88; C8 -2.39 2.71 2.83; H9 -3.28 2.08 2.92; C10 -2.38 4.08 2.46; H11 -3.27 4.72 2.45; C12 1.86 -1.38 2.33; C13 0.83 -2.08 3.08; H14 0.31 -2.97 2.74; C15 0.57 -1.40 4.30; H16 -0.17 -1.67 5.05; C17 1.44 -0.28 4.37; H18 1.50 0.44 5.18; C19 2.23 -0.29 3.19; H20 2.97 0.47 2.93; Cl21 -2.32 -0.82 2.71; H22 1.08 1.53 1.89; Hf(s) -2.12 1.00 -0.07; Hf(s) 1.07 1.78 -0.07; Hf(s) -1.34 -2.15 -0.06; Hf(s) 1.86 -1.39 0.04; N(s) -0.15 -0.19 0.07; Hf(s) -2.84 4.07 -0.05"}}, "notes": ["Whatever has over nine atoms other than H is in a wider cell than the rest. Each energy is taken against its own cell's clean slab."], "run_times": ["a search for a fragment's poses with the learned potential PET-MAD (142 atoms): 949 s on 16 vCPUs (AMD EPYC).", "a search for a step's saddles with the learned potential PET-MAD, 3 runs (142 atoms): 1,862 to 2,809 s each on 16 vCPUs (AMD EPYC, Intel Xeon).", "rev-vdW-DF2 search for a saddle and its ends in our DFT code, with the learned potential PET-MAD choosing the steps, 4 runs (142 atoms): 2,147 to 6,965 s each on 16 vCPUs (AMD EPYC, Intel Xeon).", "rev-vdW-DF2 relaxation of a slab in our DFT code (120 atoms): 125 s on 16 vCPUs (AMD EPYC).", "a run of our DFT code that needed more memory, 2 runs (120 to 142 atoms): 223 to 345 s each on 16 vCPUs (AMD EPYC).", "rev-vdW-DF2 single point on a slab in our DFT code, with a search for lower electronic states, 2 runs (120 to 142 atoms): 1,102 to 2,710 s each on 32 vCPUs (Intel Xeon).", "r²SCAN+rVV10 single point on a slab in our DFT code, with a search for lower electronic states, 2 runs (120 to 142 atoms): 584 to 994 s each on 16 vCPUs (AMD EPYC, Intel Xeon).", "optB88-vdW single point on a slab in our DFT code, with a search for lower electronic states, 2 runs (120 to 142 atoms): 323 to 370 s each on 16 vCPUs (Intel Xeon).", "RPBE single point on a slab in our DFT code, with a search for lower electronic states, 2 runs (120 to 142 atoms): 226 to 250 s each on 16 vCPUs (AMD EPYC, Intel Xeon).", "rev-vdW-DF2 single point on a slab in our DFT code, with a search for lower electronic states (120 atoms): 122 s on 16 vCPUs (AMD EPYC).", "searches for saddles and their ends with a learned potential, and not DFT (142 atoms): 18 s on one shared H100.", "rev-vdW-DF2 force constants of an adsorbate by finite differences in our DFT code, 4 runs (142 atoms): 1,951 to 4,109 s each on 16 vCPUs (AMD EPYC, Intel Xeon)."]}